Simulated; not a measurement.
{"formula": "TiO2", "space_group": "P4_2/mnm", "property": "point defect", "of": {"defect": "Re on Ti's site"}, "method": {"name": "HSE06 supercell at one k-point, with the atoms relaxed from where r²SCAN left them after a search in PBEsol, and corrected for its size", "program": "VASP 6.6.1, with our DFT code for the band gap and the permittivities, and pydefect 0.10.1 for the correction", "known_error": "Twelve levels of V to Ni in five semiconductors, none an oxide or halide, lay 0.2 eV too near the valence band on average and up to 0.75; those tests had no relaxation in the hybrid and no 4d or 5d guest. This method failed a later check on impurities of many sorts, though it would have passed without the cases in Ge. It missed 11 of 52 measured levels, and we allowed at most a fifth. With each missed one put at a band edge, it was off by 17% of the gap on average, and a guess of mid-gap by 24%. That leaves out 54 more, which it hadn't settled or hadn't been run for. Of the 33 in hosts other than Ge it missed 2, and was off by 9%, against that guess's 24%."}, "notes": ["Charges from +3 to −3 were calculated, in a supercell of 78 atoms whose images lie 9.7 Å apart. There, at one mean-value k-point, away from Γ, VASP relaxed 30 defect structures with PBEsol, and then, with r²SCAN, the best at each charge that the defect held. A relaxation stops, often at its first step in the second functional, once it is predicted to gain under 4 meV more in the first or 8 meV in the second, and that gain is counted. One that runs out of steps may have up to 50 meV left. The size correction (after Kumagai and Oba) uses a static permittivity of over 200.", "Spin–orbit coupling is left out, though it is strong in the 5d shell of Re, so any level or spin that involves that shell is less sure.", "The remaining notes are on the crystal's structure and ground state.", "A real form can lie above another if it is made at high pressure or temperature. DFT can also misrank two forms, as r²SCAN puts rutile above anatase, and hcp Co above bcc.", "The gap in r²SCAN is typically 20 to 30% too narrow, by our tests."], "caution": "Some of these results are doubtful; see the notes after them.", "structure": {"cell": {"a": 4.597, "c": 2.954}, "sites": [["Ti", "2a", 0, 0, 0], ["O", "4f", 0.3046, 0.3046, 0]], "relaxed_in": "r²SCAN", "starting_structure": "a measured one from the Crystallography Open Database"}, "values": {"stable_charges": null, "transition_levels": null}, "ground_state": {"method": "r²SCAN", "program": "our DFT code", "energy_above_hull_meV_per_atom": 14, "magnetic_order": "none"}, "notes_on_the_results": {"notes": ["VASP then relaxed the perfect cell and six of the defect's structures in HSE06, on the same lattice. The perfect cell's atoms moved by up to 0.01 Å, which gained 0.03 eV, and the defect's structures were given the same moves beforehand. The valence-band top is the perfect cell's highest level, moved by r²SCAN's step from its k-point to the true top. The gap of 3.40 eV is HSE06's by our DFT code on r²SCAN's structure, plus the 0.02 eV by which relaxing widened it at the cell's k-point.", "With r²SCAN, VASP also ran the states that are stable or nearly so in a larger supercell, of 192 atoms whose images lie 13.0 Å apart, but at a charge of −3, a filled level lies too near an empty one there to be sure that it holds its electrons. So they all keep the first cell's energies, of which that state's is less sure than usual.", "Its levels in HSE06 aren't settled, since not every run finished soundly.", "Counting from the valence-band top, the study from r²SCAN's energies, in HSE06's gap of 3.38 eV on r²SCAN's structure, has (+3/+2) at 1.91 eV; (+2/+1) at 2.19 eV; (+1/0) at 2.23 eV; (0/−1) at 2.90 eV; (−1/−3) unsettled at 3.06 eV.", "These further numbers aren't settled. By HSE06's own states, at +3 and 0, (+3/0) lies 1.34 eV below the conduction-band bottom.", "This defect has settled charges or levels only in r²SCAN, so no other functional confirms them.", "Across a series of dopants on Ti's site in this crystal, r²SCAN, HSE06 and DD-RSH-CAM mostly agree on the trend of the levels that all three give as values. Among 10 dopants, 41 pairs of those levels have the same charges and lie at least 5% of the gap apart in some functional, and all three put 37 of these pairs in the same order. That leaves out any level that one of them doesn't settle, on which they may agree less. On whether a dopant can turn positive, negative, both or neither anywhere in the gap, they agree for 12 of the 13 whose stable charges all three give.", "The remaining notes are on the crystal's structure and ground state.", "The crystal lies 14 meV per atom above another structure of this formula, a measured one (COD 7206075) in space group I4_1/amd."]}, "run_times": {"this_property": ["Our DFT code, r²SCAN single point (6 atoms, 144 k-points): 5 s on 4 vCPUs (AMD EPYC).", "Our DFT code, HSE06 single point with band energies (6 atoms, 200 k-points, bands at 3 k-points): 17 s on 16 vCPUs (AMD EPYC).", "Our DFT code, r²SCAN single point with band energies (6 atoms, 490 k-points, bands at 4 k-points): 9 s on 4 vCPUs (Intel Xeon).", "Our DFT code, r²SCAN DFPT Γ-point phonons, permittivity and Born charges with their ground state (6 atoms, 216 k-points, further k-points of its own for the field's response): 23 s on 4 vCPUs (AMD EPYC).", "Our DFT code, r²SCAN DFPT Γ-point phonons with their ground state (6 atoms, 882 k-points): 14 s on 16 vCPUs (AMD EPYC).", "pydefect, finite-size charge corrections, 39 runs: 1 to 3 s each on 4 vCPUs, summing to 90 s.", "Its runs, timed or not, include those on the perfect crystal, and the semilocal search for the defect's structures."]}}